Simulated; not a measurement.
{"step": "NiCp(NO)* → Ni(cyclo[CCHCHCHCH])(NO)* + H*", "abbreviations": {"Cp": "cyclopentadienyl, C5H5"}, "face": "NiSi₂(111)", "about": "Part of a network of reactions for the thermal atomic layer deposition of NiSi2 on itself. The slab was cut from the crystal at rev-vdW-DF2's lattice (a = 5.437 Å), and is 10.9 Å thick, with its lowest 50% of atoms held and Si outermost. In rev-vdW-DF2 it had the lowest surface energy of 18 endings of 9 low-index faces that aren't polar, each in its smallest cell, at chemical potentials midway between those of the film's equilibria with its two neighbouring solids. In rev-vdW-DF2's tests of this slab with Cl, CO and an adatom, a finer k-mesh than the energies' moved an energy of adsorption by up to 0.02 eV (2.5%), a wider cell (where the site was the same) by 0.009 eV (1.1%), and more held layers by 0.01 eV (1.2%), where the percentages are of those energies' mean size.", "method": "Plane-wave PAW DFT in our DFT code. rev-vdW-DF2 made the structures and vibrations, from starts that learned potentials proposed, and r²SCAN+rVV10, optB88-vdW and RPBE are single points on those structures. optB88-vdW is close kin to rev-vdW-DF2, so their agreement shows little, and RPBE has no dispersion, so it binds large fragments too weakly. A star marks what is adsorbed. Each fragment is alone in its cell on a clean face, where a film that grows is crowded and rough. Energies are electronic, with no zero-point energy unless they say so. The slab is Ni36Si72, with its lowest 54 atoms held, in a cell of 1.15 nm² by 30 Å, with a dipole correction. Its k-mesh is 2×2 shifted for structures and 3×3 shifted for energies, which are extrapolated from a Gaussian smearing of 0.2 eV. Each energy had a search for lower electronic states. rev-vdW-DF2's also tested for a magnet, and the other methods have spin only where it found one. Wavenumbers are with the slab held still, so by the reduced mass the stretch of a bond to one of its atoms is too low, by up to about half where that atom is much the lighter. Reactants and products are each at their lowest found, and apart, from runs that aren't among those timed here. For a metal complex that any cycle doses, a whole silane, H2, O2, O3 and N2O, that is only among the forms in which it lands from the gas. Free molecules and solids were relaxed in rev-vdW-DF2 too, in cells and meshes of their own, and each method has one cutoff for them and the slab. Atoms count as bonded within 1.22 times the sum of their covalent radii plus 0.1 Å, and hollows of different stacking aren't told apart.", "search": "The learned potential PET-MAD began 18 scans and 40 guesses with the bonds half made, and refined the lowest, which it also tried at 24 other places. Another learned potential climbed from 32 copies of the lowest tops. DFT tried 4 of the lowest paths, and a lower one may exist. Moves between sites and conformers are taken to be faster than the step. One calculator jumped between all these structures, which is the likely cause of any warning on its trajectory's energy.", "known_errors": ["Against 15 barriers of small molecules on Ru, Rh, Ir and NiAl, derived from measurements (three are those of functionals that match molecular beams, one of them RPBE), the mean absolute error was 0.41 eV (46% of the mean size) in rev-vdW-DF2, 0.50 (55%) in r²SCAN+rVV10, 0.35 (39%) in optB88-vdW and 0.16 (18%) in RPBE. On average rev-vdW-DF2 put the 7 from the gas 0.56 eV (77%) too low, the 5 splittings on the surface 0.29 eV (31%) too low and the 3 recombinations 0.28 eV (22%) too high. In rev-vdW-DF2, 29 differences between them of over 0.2 eV (0.87 on average) were 58% off, and 86% had the right sign. So rev-vdW-DF2 missed our pass mark (0.2 eV and 25%, with differences under 50% off and 85% right in sign). RPBE met it. Trends between faces are barely tested. No measured case had a halogen, a precursor or a large ligand, or was on Mo or a silicide.", "In all 26 whole reactions that were checked against tabulated enthalpies (of metal halides, carbonyls and RuO₄), all four methods put the way from the gaseous precursor to the film too far uphill, by a mean 1.6 to 1.9 eV a molecule (47% to 57% of the mean size). Their spread doesn't show this error, and how it's shared among the steps is unknown.", "A random 162 steps were searched again on PET-MAD alone, about three times as hard and from another seed. In rev-vdW-DF2 its top was over 0.1 eV lower (about 14% of a typical barrier) in 24, and that much higher in 11. Only 10 of the lower ones were converged saddles that lead to the products, and those were at most 0.5 eV lower.", "As a test of the program alone, VASP made r²SCAN+rVV10 single points on the same structures for 1099 steps of smaller fragments without spin. Its barriers differed from our DFT code's by a mean 0.004 eV (0.6% of their mean size), and by at most 0.03."], "outcome": "The top is a saddle that was converged on DFT's forces, with a negative curvature along its mode. DFT relaxations from its two sides gave the structures before and after it. Those could stop at 0.05 eV/Å, so either may be a shelf and no true minimum.", "top_above_the_reactants_eV": {"rev-vdW-DF2": 1.26, "r²SCAN+rVV10": 1.39, "optB88-vdW": 1.31, "RPBE": 1.41, "range": "0.15 eV, 11% of their mean size (0.13 eV without RPBE)"}, "top_above_the_free_molecule_eV": {"rev-vdW-DF2": -0.28, "r²SCAN+rVV10": -0.44, "optB88-vdW": -0.4, "RPBE": 1.22, "range": "1.66 eV, 284% of their mean size (0.16 eV without RPBE)", "signs": "differ, but only by RPBE's"}, "reaction_energy_eV": {"rev-vdW-DF2": -0.26, "r²SCAN+rVV10": -0.38, "optB88-vdW": -0.27, "RPBE": -0.13, "range": "0.25 eV, 96% of their mean size (0.12 eV without RPBE)", "signs": "agree"}, "rates": {"about": "By transition-state theory, at kT/h over the highest in free energy of the top and the two sides, with no tunnelling, diffusion or count of equivalent paths. Where two fragments meet, a constant is per site, and is to be multiplied by both coverages. The adsorbate's atoms vibrate harmonically on a rigid slab, with imaginary modes and those under 50 cm⁻¹ raised to that, which understates the entropy of what is loosely bound.", "°C": [200, 300, 400], "forward": {"rev-vdW-DF2_zero_point_change_to_the_top_eV": -0.19, "rev-vdW-DF2_prefactor_over_the_top_at_300_°C_per_s": "2.5e+12", "log10_rate_constant_per_s": {"rev-vdW-DF2": [0.9, 3.0, 4.4], "r²SCAN+rVV10": [-0.4, 1.9, 3.5], "optB88-vdW": [0.4, 2.6, 4.1], "RPBE": [-0.6, 1.7, 3.4], "range": [1.5, 1.3, 1.0], "range_without_RPBE": [1.3, 1.1, 0.9]}}, "backward": {"rev-vdW-DF2_zero_point_change_to_the_top_eV": -0.08, "rev-vdW-DF2_prefactor_over_the_top_at_300_°C_per_s": "1.7e+13", "log10_rate_constant_per_s": {"rev-vdW-DF2": [-2.2, 0.5, 2.4], "r²SCAN+rVV10": [-4.8, -1.6, 0.6], "optB88-vdW": [-2.8, 0.0, 2.0], "RPBE": [-2.4, 0.4, 2.3], "range": [2.6, 2.1, 1.8], "range_without_RPBE": [2.6, 2.1, 1.8]}}, "from_the_gas": {"about": "Of an ideal gas that is trapped at every collision, and then either leaves or takes this step, on 15 sites a nm².", "collisions_per_site_and_s_at_10_Pa": [6500.0, 5900.0, 5500.0], "log10_chance_per_collision": {"rev-vdW-DF2": [-0.5, -1.1, -1.6], "r²SCAN+rVV10": [0.0, -0.2, -0.5], "optB88-vdW": [0.0, -0.3, -0.7], "RPBE": [-16.3, -14.2, -12.8], "range": [16.3, 14.0, 12.3], "range_without_RPBE": [0.5, 0.9, 1.1]}}}, "in_rev-vdW-DF2": {"apart": {"NiCp(NO)*": "Ni to 1 Si; N to 1 Ni and 1 Si; O to 1 Si", "Ni(cyclo[CCHCHCHCH])(NO)*": "Ni to 1 Ni and 2 Si; C to 1 Si; N to 1 Si; O to 1 Si", "H*": "H to 1 Si"}, "along_the_path": {"before": {"eV_against_the_top_on_the_structures_mesh": -0.64, "parting_C2–H3_Å": 1.11, "bonded": "Ni to 1 Ni and 1 Si; C to 1 Si; N to 1 Si; O to 1 Si"}, "top": {"eV_against_the_top_on_the_structures_mesh": 0.0, "parting_C2–H3_Å": 1.48, "bonded": "Ni to 1 Ni and 1 Si; C to 1 Si; N to 1 Si; O to 1 Si"}, "after": {"eV_against_the_top_on_the_structures_mesh": -0.43, "parting_C2–H3_Å": 2.46, "bonded": "Ni to 1 Ni and 2 Si; C to 1 Si; H to 1 Ni and 1 Si; N to 1 Si; O to 1 Si"}}, "at_the_top": {"bonds_to_the_slab_Å": {"Ni1–Si(s)": [2.27], "Ni1–Ni(s)": [2.61], "C2–Si(s)": [1.89], "N12–Si(s)": [1.82], "O13–Si(s)": [1.76]}, "own_bonds_Å": {"Ni1–H3": 1.62, "C2–C4": 1.45, "C4–C6": 1.39, "Ni1–C8": 2.31, "C6–C8": 1.44, "Ni1–C10": 2.03, "C2–C10": 1.48, "C8–C10": 1.41, "Ni1–N12": 1.83, "N12–O13": 1.42}, "bader_charge_e": -2.2, "bader_charges_e": {"Ni1": 0.37, "C2": -0.72, "C4": -0.04, "C6": -0.03, "C8": -0.09, "C10": -0.15, "N12": -0.81, "O13": -0.91}, "work_function_eV": {"clean": 4.74, "with_it": 4.52}, "d_band_centre_of_the_bonded_atoms_when_clean_eV": -2.67, "largest_move_of_a_slab_atom_Å": 0.34, "wavenumbers_cm-1": "666i 72 78 117 136 184 187 219 232 259 325 357 392 455 550 612 621 714 761 765 777 811 836 844 883 987 1036 1039 1111 1144 1205 1261 1337 1376 1433 3075 3115 3126 3140", "structure_Å": "Ni1 0.00 0.00 1.74; C2 -0.39 2.38 1.80; H3 -0.84 1.19 1.03; C4 -1.39 2.33 2.85; H5 -2.41 2.69 2.74; C6 -0.87 1.61 3.92; H7 -1.41 1.34 4.82; C8 0.49 1.24 3.63; H9 1.18 0.78 4.33; C10 0.83 1.75 2.36; H11 1.84 1.92 1.98; N12 -1.25 -1.32 1.53; O13 -0.87 -2.68 1.61; Ni(s) -0.49 0.64 -0.74; Si(s) 1.50 -0.46 0.10; Si(s) -0.46 3.00 0.02; Si(s) -2.29 -0.75 0.15; Si(s) -0.56 -3.57 0.13"}}, "run_times": ["a search for a fragment's poses with the learned potential PET-MAD (121 atoms): 2,072 s on 16 vCPUs (Intel Xeon).", "a search for a step's saddles with the learned potential PET-MAD (121 atoms): 2,479 s on 16 vCPUs (Intel Xeon).", "rev-vdW-DF2 search for a saddle and its ends in our DFT code, with the learned potential PET-MAD choosing the steps, 2 runs (121 atoms): 651 to 1,359 s each on 16 vCPUs (AMD EPYC).", "rev-vdW-DF2 relaxation of a slab in our DFT code (108 atoms): 33 s on 16 vCPUs (AMD EPYC).", "rev-vdW-DF2 single point on a slab in our DFT code, with a search for lower electronic states, 3 runs (108 to 121 atoms): 26 to 394 s each on 16 vCPUs (AMD EPYC).", "r²SCAN+rVV10 single point on a slab in our DFT code, with a search for lower electronic states, 2 runs (108 to 121 atoms): 154 to 253 s each on 16 vCPUs (AMD EPYC, Intel Xeon).", "optB88-vdW single point on a slab in our DFT code, with a search for lower electronic states, 2 runs (108 to 121 atoms): 47 to 69 s each on 16 vCPUs (AMD EPYC).", "RPBE single point on a slab in our DFT code, with a search for lower electronic states, 2 runs (108 to 121 atoms): 34 to 51 s each on 16 vCPUs (AMD EPYC).", "searches for saddles and their ends with a learned potential, and not DFT (121 atoms): 19 s on one shared H100.", "rev-vdW-DF2 force constants of an adsorbate by finite differences in our DFT code, 3 runs (121 atoms): 434 to 1,681 s each on 16 vCPUs (AMD EPYC, Intel Xeon)."]}